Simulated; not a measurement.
{"material": "amorphous SiO₂/largely crystalline HfO₂ with an oxide layer of 50% Al and 50% Zr", "family": "dipole layers between amorphous silica and largely crystalline hafnia", "design": {"dopant": "Al", "codopant": "Zr", "share": 50}, "added_cations_1e14_per_cm2": {"Al": 3.63, "Zr": 3.63}, "method": "Learned potentials made this structure. NEP89 quenched the two films, and PET-MAD relaxed them, and then, with every mass set to 25 u, melted the middle of the stack at 5000 K, held it at 3200 K for 4.5 ps, cooled it to 1400 K in 9 ps and then to 100 K, and relaxed it. r²SCAN at 500 eV (PAW, Γ point, dipole correction) then relaxed it for up to 12 steps, towards 0.12 eV/Å. Atoms tagged 0 stayed where the potentials put them, and those tagged 2 moved as one body. The undoped stacks' and crystalline oxides' values were calculated beforehand in the DFT code, with the same PAW files. A threshold shift is the vacuum step of a blank, which is the same stack with a layer of HfO₂, less this stack's.", "check_against_measurements": "This method missed its check: for six elements, differences between mean shifts were 0.32 V off, where 0.25 was allowed and predicting no change gives 0.44. That supports a large change's direction, and not its size. The other quantities are unchecked. Measured with Al alone, in other stacks: +40 mV for each 10¹⁴/cm² (Suarez-Segovia et al., IEEE Electron Device Letters), and +0.12 V for 0.56 nm of its oxide (Zheng et al., IEEE Transactions on Electron Devices, 2022). No measured shift was compared for Zr.", "limits": "There is no silicon channel, gate metal or fixed charge, and the layer was put at the interface by hand. The potentials have no explicit long-range electrostatics. PET-MAD's energies favour large dipoles more than r²SCAN's do, so it probably exaggerates differences between layers. The slab's free faces can set its gap. The melt's height is fixed by an assumed volume for each oxide, which the added thickness mostly repeats.", "note": "This is one small glass. Its step scatters from glass to glass by 0.6 to 1.2 V, depending on the layer, so only the mean of many is a prediction. A state's shares are as the DFT code divides it among the atoms, and another division would give other shares.", "zero_of_the_shifts": "The blank only adds HfO₂ to HfO₂, which should shift nothing, yet its vacuum step lies 0.26 ± 0.05 V from that of the stack with no layer, for an unknown cause. So the zero of these shifts is unsure by about that much, and those from the blank were mostly more negative than the measured ones.", "threshold_shift_of_all_cells_V": {"mean": 0.092, "standard_error": 0.076, "cells": 128, "mean_from_the_stack_with_no_layer": 0.357}, "r2SCAN": {"vacuum_step_hafnia_less_silica_eV": -1.486, "slab_gap_eV": 3.702, "highest_filled_state_shares": {"Si": 0.0, "O": 0.95, "Hf": 0.04, "Al": 0.0, "Zr": 0.0}, "lowest_empty_state_shares": {"Si": 0.0, "O": 0.42, "Hf": 0.47, "Al": 0.0, "Zr": 0.1}, "threshold_shift_V": -0.446, "largest_force_left_eV_per_angstrom": 0.063, "dopants": {"Al": {"effective_coordination_number": 4.36, "oxygen_bond_angstrom": 1.801, "share_of_its_oxygens_on_Si": 0.35, "share_of_its_oxygens_on_Hf": 0.53}, "Zr": {"effective_coordination_number": 5.18, "oxygen_bond_angstrom": 2.074, "share_of_its_oxygens_on_Si": 0.26, "share_of_its_oxygens_on_Hf": 0.63}}, "Si_O_Si_bridges": 42, "oxygens_on_one_Si": 12, "O_O_bonds": 0}, "structure_from_the_learned_potentials": {"cell_angstrom": [10.5, 10.5, 29.0], "elements": "Si O O O O Si Si O O O Si O Si O O Si Si O Si Si O O O O O O O Si O O Si O O O O O O O Si O Si Si O O Si O Si O O O O Si O O O O Si O O O Si O O Si O O Si O O Si Si Si O Hf Hf O O O O O O O O Hf O Hf O O O O O Hf O Hf O Hf O O O O O Hf Hf O O Hf Hf O O O O O Hf Hf O O O O Hf Hf O O O O Hf Hf O O O O Hf Hf O O Hf Hf O Hf Hf O O O Hf O O Al Al Zr O Al O O O O O O O Zr O O O Zr O Zr O Al", "tags": "0000010110110111001010101011001011000011011001010110110111100001101001002212221211111122212121211221211122121112221111221221121112222221122122111111111111111111111111", "positions_angstrom": [[2.89, 8.423, 5.832], [7.888, 6.806, 6.18], [8.286, 2.009, 7.159], [9.665, 8.575, 5.684], [4.387, 8.602, 5.257], [8.92, 2.628, 11.437], [6.776, 9.222, 8.714], [4.166, 3.605, 9.779], [0.915, 5.069, 13.024], [8.072, 8.752, 7.85], [2.138, 10.005, 13.862], [9.968, 5.425, 10.77], [1.938, 3.24, 6.899], [6.989, 10.44, 9.724], [6.892, 6.388, 16.032], [8.674, 5.075, 9.877], [1.843, 8.073, 8.373], [3.144, 2.26, 6.42], [6.712, 7.188, 11.017], [1.388, 6.0, 6.374], [5.906, 2.065, 10.63], [4.971, 0.527, 5.667], [2.126, 9.331, 12.42], [1.742, 9.541, 5.475], [8.541, 3.468, 10.087], [8.966, 5.626, 8.368], [7.384, 5.799, 10.515], [2.035, 5.209, 14.178], [0.643, 9.047, 7.832], [0.4, 2.81, 6.595], [0.614, 1.157, 10.128], [2.182, 4.626, 6.136], [6.929, 8.546, 14.434], [8.67, 3.508, 12.735], [7.006, 9.18, 5.422], [5.868, 2.868, 6.111], [1.496, 6.551, 7.905], [10.315, 5.756, 6.076], [1.398, 8.767, 11.119], [6.296, 8.005, 9.693], [8.16, 8.385, 6.255], [6.707, 0.747, 11.101], [8.14, 1.228, 11.624], [10.125, 0.452, 6.204], [8.85, 5.644, 6.745], [2.141, 1.81, 10.249], [0.329, 9.528, 6.294], [2.325, 8.362, 9.86], [4.987, 1.571, 8.171], [10.434, 2.122, 11.234], [0.955, 7.252, 11.568], [9.874, 1.693, 7.176], [0.546, 10.068, 10.574], [5.943, 0.095, 12.367], [2.157, 7.042, 5.397], [5.483, 6.838, 12.03], [8.031, 7.748, 13.492], [2.003, 4.654, 10.788], [7.787, 8.067, 11.908], [5.635, 9.435, 7.587], [4.702, 1.822, 6.578], [6.578, 3.609, 8.473], [3.113, 8.473, 7.449], [0.874, 5.612, 11.479], [1.777, 1.061, 13.892], [1.97, 3.516, 8.484], [2.572, 3.383, 9.937], [10.328, 1.296, 8.661], [8.047, 4.34, 6.281], [5.424, 2.729, 9.256], [7.188, 3.207, 7.003], [5.518, 9.542, 5.973], [3.513, 2.119, 21.916], [0.012, 0.649, 23.309], [3.689, 7.235, 19.049], [7.008, 2.118, 21.92], [5.257, 4.606, 23.685], [5.263, 7.047, 23.736], [5.54, 6.116, 19.62], [5.264, 9.856, 23.682], [1.59, 6.524, 15.034], [10.164, 4.237, 17.474], [8.693, 8.284, 20.059], [2.51, 2.088, 15.437], [4.41, 1.931, 14.612], [10.464, 3.991, 19.548], [0.009, 4.646, 21.728], [0.007, 7.37, 21.923], [0.017, 9.898, 21.724], [2.905, 1.423, 19.118], [1.765, 9.853, 23.68], [6.88, 7.724, 19.259], [3.51, 4.647, 21.73], [3.498, 3.422, 19.031], [0.01, 2.121, 21.922], [0.107, 7.978, 19.419], [0.259, 9.508, 18.216], [3.51, 7.368, 21.926], [8.758, 4.606, 23.684], [7.991, 6.039, 18.748], [7.014, 7.366, 21.917], [1.35, 5.712, 17.061], [8.413, 5.551, 16.838], [2.276, 7.473, 17.367], [1.764, 1.794, 23.732], [3.513, 0.648, 23.307], [5.477, 0.215, 14.286], [8.756, 7.05, 23.743], [4.57, 7.454, 15.171], [3.696, 9.795, 14.33], [8.584, 3.581, 20.067], [3.516, 9.892, 21.725], [7.011, 5.9, 23.312], [8.759, 3.236, 22.211], [5.22, 3.284, 19.996], [3.927, 3.023, 17.009], [5.873, 0.653, 18.81], [7.381, 8.703, 17.538], [7.009, 0.651, 23.311], [8.76, 8.486, 22.208], [0.653, 1.878, 16.363], [1.758, 4.602, 23.684], [8.764, 9.859, 23.676], [2.998, 5.285, 18.326], [6.806, 4.488, 19.55], [1.76, 8.484, 22.208], [7.692, 6.121, 13.609], [0.159, 2.107, 18.92], [2.697, 0.426, 16.553], [5.258, 1.799, 23.738], [5.259, 3.238, 22.21], [5.263, 8.484, 22.209], [1.754, 7.045, 23.738], [7.011, 9.896, 21.727], [0.006, 5.898, 23.314], [4.241, 0.022, 19.737], [1.838, 3.614, 20.122], [1.761, 3.236, 22.208], [3.507, 5.898, 23.316], [1.94, 8.078, 20.133], [8.758, 1.799, 23.738], [7.011, 4.644, 21.729], [1.198, 0.725, 18.04], [5.173, 8.612, 20.093], [6.155, 4.228, 14.38], [6.147, 8.004, 16.14], [0.267, 7.732, 15.065], [5.321, 6.161, 13.883], [6.664, 1.371, 15.592], [7.924, 4.392, 13.955], [5.449, 9.748, 16.176], [4.996, 7.658, 17.614], [8.608, 1.43, 17.278], [0.404, 6.046, 18.922], [8.662, 3.909, 15.521], [10.028, 6.791, 16.431], [6.761, 3.953, 17.55], [5.702, 3.091, 15.98], [1.866, 4.147, 15.44], [9.538, 8.034, 13.929], [1.407, 9.098, 15.033], [7.088, 0.238, 17.334], [3.548, 5.22, 13.669], [3.43, 8.923, 16.366], [3.361, 9.398, 18.451], [9.622, 2.705, 16.652]]}, "structure_after_r2SCAN": {"cell_angstrom": [10.5, 10.5, 29.0], "elements": "Si O O O O Si Si O O O Si O Si O O Si Si O Si Si O O O O O O O Si O O Si O O O O O O O Si O Si Si O O Si O Si O O O O Si O O O O Si O O O Si O O Si O O Si O O Si Si Si O Hf Hf O O O O O O O O Hf O Hf O O O O O Hf O Hf O Hf O O O O O Hf Hf O O Hf Hf O O O O O Hf Hf O O O O Hf Hf O O O O Hf Hf O O O O Hf Hf O O Hf Hf O Hf Hf O O O Hf O O Al Al Zr O Al O O O O O O O Zr O O O Zr O Zr O Al", "tags": "0000010110110111001010101011001011000011011001010110110111100001101001002212221211111122212121211221211122121112221111221221121112222221122122111111111111111111111111", "positions_angstrom": [[2.89, 8.423, 5.832], [7.888, 6.806, 6.18], [8.286, 2.009, 7.159], [9.665, 8.575, 5.684], [4.387, 8.602, 5.257], [8.97, 2.659, 11.421], [6.776, 9.222, 8.714], [4.186, 3.605, 9.769], [1.076, 5.128, 13.031], [8.072, 8.752, 7.85], [2.322, 10.089, 13.832], [10.053, 5.429, 10.766], [1.938, 3.24, 6.899], [7.05, 10.463, 9.685], [7.093, 6.498, 15.989], [8.737, 5.108, 9.889], [1.843, 8.073, 8.373], [3.144, 2.26, 6.42], [6.834, 7.264, 11.041], [1.388, 6.0, 6.374], [5.939, 2.068, 10.616], [4.971, 0.527, 5.667], [2.217, 9.358, 12.417], [1.742, 9.541, 5.475], [8.571, 3.505, 10.084], [8.966, 5.626, 8.368], [7.482, 5.863, 10.551], [2.217, 5.332, 14.16], [0.643, 9.047, 7.832], [0.4, 2.81, 6.595], [0.642, 1.168, 10.113], [2.182, 4.626, 6.136], [7.101, 8.631, 14.393], [8.764, 3.549, 12.718], [7.006, 9.18, 5.422], [5.868, 2.868, 6.111], [1.496, 6.551, 7.905], [10.315, 5.756, 6.076], [1.448, 8.799, 11.132], [6.323, 8.034, 9.724], [8.16, 8.385, 6.255], [6.766, 0.76, 11.064], [8.182, 1.268, 11.613], [10.125, 0.452, 6.204], [8.85, 5.644, 6.745], [2.174, 1.811, 10.232], [0.329, 9.528, 6.294], [2.339, 8.379, 9.852], [4.987, 1.571, 8.171], [10.479, 2.152, 11.212], [0.996, 7.286, 11.579], [9.874, 1.693, 7.176], [0.578, 10.092, 10.599], [6.023, 0.09, 12.324], [2.157, 7.042, 5.397], [5.641, 6.952, 12.095], [8.223, 7.858, 13.452], [2.067, 4.68, 10.773], [7.949, 8.158, 11.866], [5.635, 9.435, 7.587], [4.702, 1.822, 6.578], [6.578, 3.609, 8.473], [3.113, 8.473, 7.449], [0.956, 5.643, 11.479], [2.006, 1.157, 13.844], [1.97, 3.516, 8.484], [2.596, 3.388, 9.927], [10.328, 1.296, 8.661], [8.047, 4.34, 6.281], [5.436, 2.726, 9.25], [7.188, 3.207, 7.003], [5.518, 9.542, 5.973], [3.762, 2.233, 21.875], [0.261, 0.762, 23.268], [3.922, 7.341, 19.026], [7.257, 2.232, 21.879], [5.506, 4.72, 23.645], [5.512, 7.161, 23.696], [5.77, 6.218, 19.615], [5.513, 9.969, 23.641], [1.75, 6.654, 14.99], [10.396, 4.371, 17.43], [8.924, 8.394, 20.016], [2.732, 2.209, 15.375], [4.636, 2.03, 14.579], [10.7, 4.128, 19.508], [0.258, 4.76, 21.688], [0.256, 7.484, 21.882], [0.266, 10.011, 21.684], [3.146, 1.538, 19.081], [2.014, 9.966, 23.639], [7.102, 7.83, 19.213], [3.759, 4.761, 21.689], [3.727, 3.538, 19.001], [0.259, 2.235, 21.882], [0.343, 8.111, 19.386], [0.509, 9.645, 18.194], [3.76, 7.481, 21.885], [9.007, 4.72, 23.643], [8.206, 6.148, 18.704], [7.264, 7.48, 21.876], [1.574, 5.85, 17.03], [8.623, 5.667, 16.798], [2.506, 7.596, 17.342], [2.014, 1.908, 23.691], [3.762, 0.762, 23.266], [5.666, 0.292, 14.254], [9.005, 7.164, 23.702], [4.754, 7.565, 15.207], [3.881, 9.877, 14.286], [8.828, 3.701, 20.03], [3.766, 10.006, 21.684], [7.26, 6.014, 23.272], [9.008, 3.35, 22.17], [5.453, 3.389, 19.954], [4.152, 3.139, 16.98], [6.1, 0.78, 18.715], [7.624, 8.81, 17.482], [7.258, 0.764, 23.27], [9.009, 8.6, 22.167], [0.888, 2.002, 16.314], [2.007, 4.716, 23.644], [9.013, 9.973, 23.635], [3.213, 5.401, 18.294], [7.044, 4.591, 19.509], [2.009, 8.597, 22.167], [7.934, 6.226, 13.579], [0.412, 2.259, 18.85], [2.936, 0.564, 16.511], [5.507, 1.913, 23.698], [5.508, 3.352, 22.17], [5.512, 8.598, 22.168], [2.003, 7.158, 23.697], [7.26, 10.01, 21.687], [0.255, 6.012, 23.273], [4.498, 0.144, 19.688], [2.075, 3.74, 20.087], [2.01, 3.35, 22.168], [3.756, 6.012, 23.275], [2.182, 8.193, 20.092], [9.007, 1.913, 23.697], [7.261, 4.758, 21.688], [1.44, 0.863, 17.993], [5.422, 8.742, 20.059], [6.361, 4.34, 14.385], [6.36, 8.118, 16.139], [0.442, 7.876, 15.046], [5.53, 6.279, 13.934], [6.895, 1.455, 15.528], [8.118, 4.502, 13.937], [5.656, 9.852, 16.145], [5.266, 7.762, 17.63], [8.846, 1.564, 17.224], [0.626, 6.181, 18.887], [8.904, 4.034, 15.477], [10.221, 6.941, 16.417], [7.007, 4.055, 17.508], [5.922, 3.17, 15.957], [2.085, 4.276, 15.426], [9.72, 8.205, 13.899], [1.592, 9.229, 15.04], [7.348, 0.348, 17.272], [3.737, 5.368, 13.675], [3.636, 9.05, 16.349], [3.61, 9.52, 18.419], [9.864, 2.839, 16.607]]}, "run_times": ["melt and quench of 2 cells with the learned potential PET-MAD, 64 runs (166 atoms): 2,160 to 4,729 s each on 4 vCPUs (Intel Xeon).", "r²SCAN relaxation, 128 runs (166 atoms): 83 to 837 s each on 16 vCPUs (AMD EPYC, Intel Xeon).", "HSE06 single point, 4 runs (166 atoms): 379 to 714 s each on 16 vCPUs (AMD EPYC, Intel Xeon)."]}